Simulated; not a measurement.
{"formula": "AgPt2Se3", "space_group": "P-3m1", "property": "lattice thermal conductivity", "of": {"temperature_K": 600}, "method": {"name": "the phonons' Boltzmann equation with three-phonon, four-phonon and isotope scattering, and wave-like tunnelling between branches, on forces from r²SCAN", "program": "The DFT code, phono3py 4.13 and FourPhonon 1.3, with our own scripts for the force constants", "known_error": "In our test of r²SCAN near 300 K on 44 crystals that are bonded in three dimensions, it lay typically 13% above single crystals' measured values and 50% above polycrystals', and one in ten was off by a factor of 2."}, "notes": ["The crystal is taken as perfectly ordered, and any mixing of its elements on one kind of site, as in a solid solution, would usually lower the conductivity, and greatly if their masses differ widely.", "The conductivity is a mean over directions, for the perfect lattice as it is at 0 K, whether or not that survives to this temperature.", "The force constants were fitted to the forces in 90 randomly displaced supercells, with Born charges found by perturbation theory with r²SCAN.", "The strongest bonds set the cubic forces' share, which says little of a loosely held atom.", "The carriers' medians are weighted by the heat that each mode carries, and that of the free path needn't be the product of the other two. These medians follow whichever modes still carry the heat, so more scattering can raise them.", "The carriers' speed along a direction is only its part that way, and the figures that name no direction are of the mean.", "Branches are counted from the lowest at each wavevector.", "The phonons' mesh has 891 wavevectors, and a listed mode's share of the heat is that of all its equivalent wavevectors together. The modes nearest Γ also stand for the longer waves that the mesh misses, so their shares, and those of the lowest frequencies, depend on the mesh. The four-phonon rates are sampled at random, so the lifetime and share of a mode that is scattered mostly that way can be far off.", "Tunnelling between branches is in the conductivity, and is left out of the shares of the heat and of the medians.", "An element's sites are numbered in the order in which the structure lists them.", "Wavevectors q are in the reciprocal axes of the conventional cell.", "The values leave out spin–orbit coupling.", "The remaining notes are on the crystal's structure and ground state.", "r²SCAN puts Cu's and Ag's filled d levels too high, so such a compound's gap is typically 0.6 to 1.1 eV too narrow, and can close."], "values": {"conductivity_W_per_m_K": 0.98, "conductivity_by_axis_W_per_m_K": {"a": 1.3, "b": 1.3, "c": 0.35}, "isotopically_pure_conductivity_W_per_m_K": 0.99, "conductivity_in_100_nm_grains_W_per_m_K": 0.86, "conductivity_by_axis_within_one_100_nm_grain_W_per_m_K": {"a": 1.1, "b": 1.1, "c": 0.3}, "frequency_below_which_heat_is_carried_in_100_nm_grains_cm-1": {"50%": 39, "90%": 154}, "percent_of_heat_by_the_lowest_three_branches_in_100_nm_grains": 62, "lattice_thermal_diffusivity_mm2_per_s": 0.5, "isochoric_heat_capacity_MJ_per_m3_K": 1.96, "heat_carriers": {"median_free_path_nm": 6.5, "median_speed_km_per_s": 1.5, "median_lifetime_ps": 4.4, "percent_of_heat_capacity_that_carries_half_the_heat": 1.6}, "heat_carriers_along_the_best_direction": {"median_speed_km_per_s": 1.3, "median_lifetime_ps": 4.2, "percent_of_heat_capacity_that_carries_half_the_heat": 1.1}, "heat_carriers_along_the_worst_direction": {"median_speed_km_per_s": 1.0, "median_lifetime_ps": 7.0, "percent_of_heat_capacity_that_carries_half_the_heat": 0.35}, "frequency_below_which_heat_is_carried_cm-1": {"50%": 34, "90%": 137}, "percent_of_heat_by_frequency_cm-1": {"0 to 20": 18, "20 to 40": 40, "40 to 60": 14, "60 to 80": 9, "80 to 100": 5, "100 to 120": 1, "120 to 140": 3, "140 to 160": 2, "160 to 180": 2, "180 to 200": 3, "over 200": 3}, "percent_of_heat_by_branch": {"1": 17, "2": 31, "3": 18, "4": 3, "5": 3, "6": 4, "7 to 36": 23}, "modes_that_carry_the_most_heat": [{"branch": 3, "at": "q = (1/9, 0, 0)", "equivalent_wavevectors": 6, "frequency_cm-1": 20, "speed_km_per_s": 3.5, "lifetime_ps": 15, "percent_of_heat": 4.5}, {"branch": 2, "at": "q = (1/9, 0, 0)", "equivalent_wavevectors": 6, "frequency_cm-1": 11, "speed_km_per_s": 2.0, "lifetime_ps": 46, "percent_of_heat": 4.4}, {"branch": 1, "at": "q = (1/9, 0, 1/11)", "equivalent_wavevectors": 6, "frequency_cm-1": 11, "speed_km_per_s": 1.6, "lifetime_ps": 42, "percent_of_heat": 2.5}, {"branch": 2, "at": "q = (2/9, 0, 1/11)", "equivalent_wavevectors": 6, "frequency_cm-1": 21, "speed_km_per_s": 1.8, "lifetime_ps": 38, "percent_of_heat": 2.2}, {"branch": 2, "at": "q = (1/9, 0, 1/11)", "equivalent_wavevectors": 6, "frequency_cm-1": 12, "speed_km_per_s": 1.6, "lifetime_ps": 34, "percent_of_heat": 1.8}, {"branch": 2, "at": "q = (1/9, 1/9, 1/11)", "equivalent_wavevectors": 12, "frequency_cm-1": 20, "speed_km_per_s": 2.0, "lifetime_ps": 12, "percent_of_heat": 1.6}, {"branch": 3, "at": "q = (0, 1/9, 1/11)", "equivalent_wavevectors": 6, "frequency_cm-1": 23, "speed_km_per_s": 2.8, "lifetime_ps": 8.9, "percent_of_heat": 1.6}, {"branch": 3, "at": "q = (1/9, 1/9, 0)", "equivalent_wavevectors": 6, "frequency_cm-1": 34, "speed_km_per_s": 3.2, "lifetime_ps": 8.1, "percent_of_heat": 1.6}], "heat_capacity_weighted_anharmonic_linewidth_percent_of_frequency": 3.8, "that_linewidth_without_four_phonon_scattering_percent": 2.1, "cubic_forces_at_classical_thermal_displacements_percent_of_harmonic": 25, "four_phonon_percent_of_heat_carrying_phonons_scattering": 32, "tunnelling_percent_of_conductivity": 18}, "structure": {"cell": {"a": 7.42, "c": 5.248}, "sites": [["Ag", "2d", "1/3", "2/3", 0.3497], ["Pt", "1a", 0, 0, 0], ["Pt", "3e", 0.5, 0, 0], ["Se", "6i", 0.1729, 0.8271, 0.7605]], "relaxed_in": "r²SCAN", "starting_structure": "a calculated one, made by putting other elements into a structure from the Materials Project or the Crystallography Open Database and relaxing it with the learned potential PET-OMat"}, "ground_state": {"method": "r²SCAN", "program": "dft", "energy_above_hull_meV_per_atom": 0, "magnetic_order": "none"}, "notes_on_the_results": {"notes": ["The conductivity would be 44% higher without four-phonon scattering, and 2% lower in the relaxation-time approximation.", "Our own correction for the longest sound waves, which phono3py's mesh samples poorly, gives 7% of the conductivity.", "The grains' walls are taken to scatter every phonon. The conductivity in grains includes 0.18 W/(m K) of tunnelling, which was calculated again with the walls' scattering added to the modes' widths. The values by axis within one grain include tunnelling.", "Tunnelling isn't calculated again for the mean values without four-phonon scattering and with one isotope of each element, but is held at 0.18 W/(m K).", "By the fitted force constants, the lowest optical mode at Γ is 58 cm⁻¹, moving the atoms mostly perpendicular to c, with 57% of its kinetic energy on Ag, 31% on Pt (25% on Pt2) and 12% on Se; and the lowest mode of the waves that double the cell, at A, is 16 cm⁻¹, moving the atoms mostly perpendicular to c, with 53% of its kinetic energy on Pt (41% on Pt2 and 12% on Pt1), 31% on Se and 16% on Ag. Under 40 cm⁻¹ the fit can be off by tens of cm⁻¹, and can hide a weak instability. A mode can be low because its atoms are heavy, so these shares needn't show which atom is held most loosely.", "A separate calculation of its harmonic spectrum, by frozen waves, found no imaginary mode at its own wavevectors."]}, "run_times": {"this_property": ["Drawing of randomly displaced supercells: 1 s on 4 vCPUs (AMD EPYC).", "r²SCAN single point, 94 runs: from 20 s (36 atoms, 40 k-points) to 1.9 min (60 atoms, 36 k-points) on 16 vCPUs (AMD EPYC), summing to 65 min.", "r²SCAN DFPT permittivity and Born charges with their ground state (12 atoms, 175 k-points, 7×7×7 k-mesh for the density and further k-points of its own for the field's response): 2.5 min on 16 vCPUs (AMD EPYC).", "phono3py and FourPhonon, phonon Boltzmann transport with three-phonon scattering and randomly sampled four-phonon processes, after a fit of force constants to given forces (12 atoms, 891 three-phonon q-points): 3.2 min on 16 vCPUs (AMD EPYC).", "Together these used 19 vCPU-hours."]}}